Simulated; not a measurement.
{"formula": "Tl2BaMo2O8", "space_group": "R-3m", "property": "large polarons", "method": {"name": "r²SCAN, by Fröhlich's model and Feynman's solution of it, from the band masses, the Born charges and the vibrations at Γ", "program": "dft", "known_error": "In our tests on six simple semiconductors and halides, the electrons' coupling lay within 20% of the value that follows from measurements in five (listed by Devreese, arXiv:cond-mat/0004497) and was half of it in CuCl (whose measured phonon we took from memory), and holes, edges of d or f bands and compounds of Pb, Bi or Po weren't tested."}, "notes": ["Spin–orbit coupling is left out. Where an edge is made of the levels of Tl, other than s levels, it can change that carrier's mass severalfold, and the other values change with the mass.", "Masses are in electron masses, at the polar phonons' energy from each band edge, and α is the Fröhlich coupling. The model leaves out short-range forces, which can trap a carrier whatever its α.", "Here k is in the reciprocal vectors of the cell that is given.", "The remaining notes are on the crystal's structure and ground state.", "In a wide-gap oxide of Ti, V, Nb, Ta, Mo or W, the gap in r²SCAN is typically 0 to 15% below the measured edge of absorption, by our tests."], "caution": "Some of these results are doubtful; see the notes after them.", "values": {"electron_frohlich_coupling": null, "electron_polaron_binding_meV": null, "electron_polaron_mass_m_e": null, "hole_frohlich_coupling": null, "hole_polaron_binding_meV": null, "hole_polaron_mass_m_e": null, "mean_longitudinal_polar_phonon_meV": null}, "structure": {"cell": {"a": 6.061, "c": 22.039}, "sites": [["Tl", "6c", 0, 0, 0.1944], ["Ba", "3a", 0, 0, 0], ["Mo", "6c", 0, 0, 0.4018], ["O", "6c", 0, 0, 0.322], ["O", "18h", 0.1602, 0.8398, 0.5727]], "relaxed_in": "r²SCAN", "starting_structure": "a calculated one from the Materials Cloud three-dimensional crystals database, as copied in the data set Massive Atomic Diversity"}, "ground_state": {"method": "r²SCAN", "program": "dft", "energy_above_hull_meV_per_atom": 12, "magnetic_order": "none"}, "notes_on_the_results": {"notes": ["A vibration at Γ is imaginary, at 43i cm⁻¹, so the crystal would distort. That vibration's kinetic energy is 51% O and 44% Ba.", "ε∞ is 3.85. What follows is for the undistorted crystal, and leaves out any vibration that stays imaginary with the long wave's own field. By the others, 1/ε∞ − 1/ε₀, as a mean over directions, is 0.217. The longitudinal polar modes that screen most lie between 10 and 110 meV. One mean stands for them only roughly. Of all this, only ε∞ counts as a value.", "Electrons, at a point near k = (0, 0.29, 0.6): the conductivity mass is 1.6, and α uses ⟨√m⟩² = 1.7. Summed over the polar modes, α is 7.74, and with a mean phonon of 23 meV the length √(ħ/2mω) is 9.8 Å. The polaron is bound by 211 meV, and its mass is 64. The polaron's binding and mass are unsure, since so strongly coupled a carrier may well trap itself and hop, which a large polaron's model doesn't describe. None of these numbers for the electrons counts as a value, since the crystal would distort, and since in r²SCAN another valley at the zone-boundary point k = (0.5, 0, 0.5), or a flat stretch of the band, lies within 0.05 eV of their edge, and the model leaves that out.", "Holes, at the zone-boundary point k = (0.5, 0, 0.5): the conductivity mass is 1.1, and α uses ⟨√m⟩² = 1.2. Summed over the polar modes, α is 6.27, and with a mean phonon of 23 meV the length √(ħ/2mω) is 12.0 Å. The polaron is bound by 162 meV, and its mass is 11. The polaron's binding and mass are unsure, since so strongly coupled a carrier may well trap itself and hop, which a large polaron's model doesn't describe. None of these numbers for the holes counts as a value, since the crystal would distort."]}, "run_times": {"this_property": ["r²SCAN DFPT Γ-point phonons, permittivity and Born charges with their ground state (13 atoms, 49 k-points, further k-points of its own for the field's response): 21 s on 16 vCPUs (AMD EPYC).", "r²SCAN single point with band energies, 2 runs (13 atoms, 49 k-points): 10 s (bands at 98 k-points) and 13 s (bands at 197 k-points) on 16 vCPUs (AMD EPYC).", "r²SCAN single point with band energies, 4 runs (13 atoms, 49 k-points): from 6 s (bands at 1 k-point) to 9 s (bands at 16 k-points) on 4 vCPUs (AMD EPYC), summing to 31 s.", "Together these used 14 vCPU-minutes."]}}